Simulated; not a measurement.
{"material": "amorphous Ga₀.₉Sc₀.₁O₀.₉₁N₀.₃₉ on 4H-SiC", "family": "amorphous insulators on GaN and silicon carbide", "design": {"channel": "4H-SiC", "host": "Ga", "guest": "Sc", "share": 0.1, "nitrogen": 0.3}, "what": "one periodic stack of amorphous Ga₀.₉Sc₀.₁O₀.₉₁N₀.₃₉ and 4H-SiC(0001), with two interfaces", "formula": "Ga46Sc5C120H24N23O54Si120", "method": "Quenched from the melt with the learned potential PET-MAD, and partly relaxed in r²SCAN with the channel's inner planes held. The barriers use this stack's line-up, HSE06 edges for the channel, and dielectric-dependent PBE0 edges for the vibrating glass. The channel is two mirrored halves, whose backs are capped with hydrogen and face each other across a gap.", "check_against_measurements": {"summary": "Barriers for holes were compared with 18 photoemission values from three groups, mostly of simple oxides on GaN. A change of insulator within one group's values was 0.63 eV off, against 1.03 eV for predicting no change, but among the metal oxides alone it was hardly better than predicting no change. Barriers for electrons failed the same check (1.6 eV off, no better than no change), and oxynitrides, the interface's own dipole and the other properties are unchecked.", "properties": {"barrier for holes": {"bar": "missed, with an error in a change of 0.63 eV, where 0.5 was allowed and predicting no change gives 1.03", "least_change_taken_as_resolved": "0.65 eV"}}, "failed": {"barrier for electrons": "an error in a change of 1.63 eV, against a bar of 0.50 and 1.60 for predicting no change"}}, "known_limit": "Against 12 measured cases on GaN and SiC, ten of this method's conduction edges were within about 0.8 eV, as often high as low. MgO's was about 3 eV too low, and that of an oxide of Al and Ti 1.5 eV too high. So a change in the barrier for electrons between insulators was no better than predicting none.", "caveats": ["By our own rule, a cell is partly crystallised if its cations' strongest Bragg peak is over half a perfect crystal's. Glassy ones have 0.15 to 0.4 of it, and some lie between.", "The hybrid's gaps of these glasses can miss those of real films by about 2 eV either way. Silica's is 9.9 eV against a measured 8.9 (Afanas'ev and Stesmans, 2000), and MgO's barriers on GaN are 2.3 eV for holes and 0.1 for electrons, against a measured 1.2 and 2.8 (Supardan and colleagues, 2019)."], "quench_ps": 14.1, "partly_crystallised": false, "strongest_bragg_peak_of_the_cations": 0.321, "barriers_ev": {"electrons": -1.218, "holes": 1.658}, "r2scan_gap_at_one_k_point_ev": 1.636, "largest_force_left_ev_angstrom": 0.046, "structure_from_learned_potential": {"lattice_angstrom": [[9.228, 5.328, 0.0], [-9.228, 5.328, 0.0], [0.0, 0.0, 45.174]], "sites_fractional": [["Si", 0.001, 0.5025, 0.6073], ["Si", 0.1676, 0.8363, 0.6062], ["Si", 0.0012, 0.0027, 0.607], ["Si", 0.1679, 0.3383, 0.6076], ["Si", 0.3363, 0.6733, 0.606], ["Si", 0.3341, 0.1702, 0.6072], ["Si", 0.499, 0.5007, 0.6083], ["Si", 0.6692, 0.8376, 0.6067], ["Si", 0.5032, 0.0054, 0.607], ["Si", 0.6666, 0.3381, 0.608], ["Si", 0.8358, 0.6694, 0.6065], ["Si", 0.8379, 0.1694, 0.6084], ["C", 0.1671, 0.6696, 0.5925], ["C", 0.3339, 0.0035, 0.593], ["C", 0.1672, 0.1696, 0.5936], ["C", 0.3358, 0.5039, 0.5934], ["C", 0.5032, 0.8377, 0.5926], ["C", 0.4996, 0.3358, 0.5932], ["C", 0.6668, 0.6674, 0.5939], ["C", 0.8361, 0.0027, 0.5928], ["C", 0.6709, 0.1722, 0.5936], ["C", 0.8344, 0.503, 0.5932], ["C", 0.0009, 0.8362, 0.5928], ["C", 0.0018, 0.3364, 0.5931], ["Si", 0.1665, 0.6669, 0.5509], ["Si", 0.3335, 0.0008, 0.5511], ["Si", 0.1665, 0.1671, 0.5513], ["Si", 0.3338, 0.5004, 0.5513], ["Si", 0.5008, 0.8342, 0.551], ["Si", 0.4999, 0.3336, 0.5513], ["Si", 0.6662, 0.6663, 0.5514], ["Si", 0.8339, 0.0009, 0.5512], ["Si", 0.6677, 0.1679, 0.5517], ["Si", 0.8334, 0.5001, 0.5513], ["Si", 1.0, 0.8337, 0.5509], ["Si", 0.9999, 0.3337, 0.5514], ["C", 0.1667, 0.5, 0.5371], ["C", 0.3333, 0.8333, 0.5371], ["C", 0.1667, 1.0, 0.5371], ["C", 0.3333, 0.3333, 0.5371], ["C", 0.5, 0.6667, 0.5371], ["C", 0.5, 0.1667, 0.5371], ["C", 0.6667, 0.5, 0.5371], ["C", 0.8333, 0.8333, 0.5371], ["C", 0.6667, 1.0, 0.5371], ["C", 0.8333, 0.3333, 0.5371], ["C", 0.0, 0.6667, 0.5371], ["C", 0.0, 0.1667, 0.5371], ["Si", 0.1667, 0.5, 0.4952], ["Si", 0.3333, 0.8333, 0.4952], ["Si", 0.1667, 1.0, 0.4952], ["Si", 0.3333, 0.3333, 0.4952], ["Si", 0.5, 0.6667, 0.4952], ["Si", 0.5, 0.1667, 0.4952], ["Si", 0.6667, 0.5, 0.4952], ["Si", 0.8333, 0.8333, 0.4952], ["Si", 0.6667, 1.0, 0.4952], ["Si", 0.8333, 0.3333, 0.4952], ["Si", 0.0, 0.6667, 0.4952], ["Si", 0.0, 0.1667, 0.4952], ["C", 0.1667, 0.6667, 0.4812], ["C", 0.3333, 0.0, 0.4812], ["C", 0.1667, 0.1667, 0.4812], ["C", 0.3333, 0.5, 0.4812], ["C", 0.5, 0.8333, 0.4812], ["C", 0.5, 0.3333, 0.4812], ["C", 0.6667, 0.6667, 0.4812], ["C", 0.8333, 0.0, 0.4812], ["C", 0.6667, 0.1667, 0.4812], ["C", 0.8333, 0.5, 0.4812], ["C", 0.0, 0.8333, 0.4812], ["C", 0.0, 0.3333, 0.4812], ["Si", 0.1667, 0.6667, 0.4394], ["Si", 0.3333, 0.0, 0.4394], ["Si", 0.1667, 0.1667, 0.4394], ["Si", 0.3333, 0.5, 0.4394], ["Si", 0.5, 0.8333, 0.4394], ["Si", 0.5, 0.3333, 0.4394], ["Si", 0.6667, 0.6667, 0.4394], ["Si", 0.8333, 0.0, 0.4394], ["Si", 0.6667, 0.1667, 0.4394], ["Si", 0.8333, 0.5, 0.4394], ["Si", 0.0, 0.8333, 0.4394], ["Si", 0.0, 0.3333, 0.4394], ["C", 1.0, 0.5, 0.4256], ["C", 0.1667, 0.8333, 0.4256], ["C", 0.0, 0.0, 0.4256], ["C", 0.1667, 0.3333, 0.4256], ["C", 0.3333, 0.6667, 0.4256], ["C", 0.3333, 0.1667, 0.4256], ["C", 0.5, 0.5, 0.4256], ["C", 0.6667, 0.8333, 0.4256], ["C", 0.5, 1.0, 0.4256], ["C", 0.6667, 0.3333, 0.4256], ["C", 0.8333, 0.6667, 0.4256], ["C", 0.8333, 0.1667, 0.4256], ["Si", 1.0, 0.5, 0.3837], ["Si", 0.1667, 0.8333, 0.3837], ["Si", 0.0, 0.0, 0.3837], ["Si", 0.1667, 0.3333, 0.3837], ["Si", 0.3333, 0.6667, 0.3837], ["Si", 0.3333, 0.1667, 0.3837], ["Si", 0.5, 0.5, 0.3837], ["Si", 0.6667, 0.8333, 0.3837], ["Si", 0.5, 1.0, 0.3837], ["Si", 0.6667, 0.3333, 0.3837], ["Si", 0.8333, 0.6667, 0.3837], ["Si", 0.8333, 0.1667, 0.3837], ["C", 0.1667, 0.6667, 0.3697], ["C", 0.3333, 0.0, 0.3697], ["C", 0.1667, 0.1667, 0.3697], ["C", 0.3333, 0.5, 0.3697], ["C", 0.5, 0.8333, 0.3697], ["C", 0.5, 0.3333, 0.3697], ["C", 0.6667, 0.6667, 0.3697], ["C", 0.8333, 0.0, 0.3697], ["C", 0.6667, 0.1667, 0.3697], ["C", 0.8333, 0.5, 0.3697], ["C", 0.0, 0.8333, 0.3697], ["C", 0.0, 0.3333, 0.3697], ["H", 0.1667, 0.6667, 0.346], ["H", 0.3333, 0.0, 0.346], ["H", 0.1667, 0.1667, 0.346], ["H", 0.3333, 0.5, 0.346], ["H", 0.5, 0.8333, 0.346], ["H", 0.5, 0.3333, 0.346], ["H", 0.6667, 0.6667, 0.346], ["H", 0.8333, 0.0, 0.346], ["H", 0.6667, 0.1667, 0.346], ["H", 0.8333, 0.5, 0.346], ["H", 0.0, 0.8333, 0.346], ["H", 0.0, 0.3333, 0.346], ["Si", 0.0042, 0.5047, 0.9994], ["Si", 0.164, 0.8337, 0.0003], ["Si", 0.9956, 0.9959, 0.0003], ["Si", 0.1686, 0.3321, 0.9983], ["Si", 0.3298, 0.6678, 0.9982], ["Si", 0.3328, 0.1675, 0.9991], ["Si", 0.498, 0.4973, 0.9989], ["Si", 0.6627, 0.8323, 0.0014], ["Si", 0.4992, 0.0016, 0.0011], ["Si", 0.6686, 0.3321, 1.0], ["Si", 0.8327, 0.6667, 0.0005], ["Si", 0.8322, 0.1674, 0.9986], ["C", 0.1668, 0.6685, 0.0142], ["C", 0.3321, 0.0016, 0.0137], ["C", 0.1649, 0.1642, 0.0131], ["C", 0.3331, 0.5003, 0.0127], ["C", 0.4974, 0.8332, 0.0139], ["C", 0.4998, 0.333, 0.0135], ["C", 0.6643, 0.665, 0.0136], ["C", 0.831, 0.9999, 0.0139], ["C", 0.6671, 0.1662, 0.0146], ["C", 0.8347, 0.501, 0.0135], ["C", 0.9974, 0.8323, 0.0145], ["C", 0.0016, 0.3345, 0.0125], ["Si", 0.1666, 0.6667, 0.0556], ["Si", 0.3332, 0.0007, 0.0556], ["Si", 0.1665, 0.1663, 0.0553], ["Si", 0.333, 0.4998, 0.0549], ["Si", 0.4993, 0.8331, 0.0557], ["Si", 0.4998, 0.3332, 0.0554], ["Si", 0.6659, 0.666, 0.0557], ["Si", 0.8329, 0.0004, 0.0557], ["Si", 0.6671, 0.1666, 0.0558], ["Si", 0.8338, 0.5002, 0.0555], ["Si", 0.9995, 0.833, 0.0559], ["Si", 0.0005, 0.3337, 0.0549], ["C", 0.1667, 0.5, 0.0696], ["C", 0.3333, 0.8333, 0.0696], ["C", 0.1667, 1.0, 0.0696], ["C", 0.3333, 0.3333, 0.0696], ["C", 0.5, 0.6667, 0.0696], ["C", 0.5, 0.1667, 0.0696], ["C", 0.6667, 0.5, 0.0696], ["C", 0.8333, 0.8333, 0.0696], ["C", 0.6667, 1.0, 0.0696], ["C", 0.8333, 0.3333, 0.0696], ["C", 0.0, 0.6667, 0.0696], ["C", 0.0, 0.1667, 0.0696], ["Si", 0.1667, 0.5, 0.1115], ["Si", 0.3333, 0.8333, 0.1115], ["Si", 0.1667, 1.0, 0.1115], ["Si", 0.3333, 0.3333, 0.1115], ["Si", 0.5, 0.6667, 0.1115], ["Si", 0.5, 0.1667, 0.1115], ["Si", 0.6667, 0.5, 0.1115], ["Si", 0.8333, 0.8333, 0.1115], ["Si", 0.6667, 1.0, 0.1115], ["Si", 0.8333, 0.3333, 0.1115], ["Si", 0.0, 0.6667, 0.1115], ["Si", 0.0, 0.1667, 0.1115], ["C", 0.1667, 0.6667, 0.1254], ["C", 0.3333, 0.0, 0.1254], ["C", 0.1667, 0.1667, 0.1254], ["C", 0.3333, 0.5, 0.1254], ["C", 0.5, 0.8333, 0.1254], ["C", 0.5, 0.3333, 0.1254], ["C", 0.6667, 0.6667, 0.1254], ["C", 0.8333, 0.0, 0.1254], ["C", 0.6667, 0.1667, 0.1254], ["C", 0.8333, 0.5, 0.1254], ["C", 0.0, 0.8333, 0.1254], ["C", 0.0, 0.3333, 0.1254], ["Si", 0.1667, 0.6667, 0.1672], ["Si", 0.3333, 0.0, 0.1672], ["Si", 0.1667, 0.1667, 0.1672], ["Si", 0.3333, 0.5, 0.1672], ["Si", 0.5, 0.8333, 0.1672], ["Si", 0.5, 0.3333, 0.1672], ["Si", 0.6667, 0.6667, 0.1672], ["Si", 0.8333, 0.0, 0.1672], ["Si", 0.6667, 0.1667, 0.1672], ["Si", 0.8333, 0.5, 0.1672], ["Si", 0.0, 0.8333, 0.1672], ["Si", 0.0, 0.3333, 0.1672], ["C", 1.0, 0.5, 0.181], ["C", 0.1667, 0.8333, 0.181], ["C", 0.0, 0.0, 0.181], ["C", 0.1667, 0.3333, 0.181], ["C", 0.3333, 0.6667, 0.181], ["C", 0.3333, 0.1667, 0.181], ["C", 0.5, 0.5, 0.181], ["C", 0.6667, 0.8333, 0.181], ["C", 0.5, 1.0, 0.181], ["C", 0.6667, 0.3333, 0.181], ["C", 0.8333, 0.6667, 0.181], ["C", 0.8333, 0.1667, 0.181], ["Si", 1.0, 0.5, 0.2229], ["Si", 0.1667, 0.8333, 0.2229], ["Si", 0.0, 0.0, 0.2229], ["Si", 0.1667, 0.3333, 0.2229], ["Si", 0.3333, 0.6667, 0.2229], ["Si", 0.3333, 0.1667, 0.2229], ["Si", 0.5, 0.5, 0.2229], ["Si", 0.6667, 0.8333, 0.2229], ["Si", 0.5, 1.0, 0.2229], ["Si", 0.6667, 0.3333, 0.2229], ["Si", 0.8333, 0.6667, 0.2229], ["Si", 0.8333, 0.1667, 0.2229], ["C", 0.1667, 0.6667, 0.2369], ["C", 0.3333, 0.0, 0.2369], ["C", 0.1667, 0.1667, 0.2369], ["C", 0.3333, 0.5, 0.2369], ["C", 0.5, 0.8333, 0.2369], ["C", 0.5, 0.3333, 0.2369], ["C", 0.6667, 0.6667, 0.2369], ["C", 0.8333, 0.0, 0.2369], ["C", 0.6667, 0.1667, 0.2369], ["C", 0.8333, 0.5, 0.2369], ["C", 0.0, 0.8333, 0.2369], ["C", 0.0, 0.3333, 0.2369], ["H", 0.1667, 0.6667, 0.2606], ["H", 0.3333, 0.0, 0.2606], ["H", 0.1667, 0.1667, 0.2606], ["H", 0.3333, 0.5, 0.2606], ["H", 0.5, 0.8333, 0.2606], ["H", 0.5, 0.3333, 0.2606], ["H", 0.6667, 0.6667, 0.2606], ["H", 0.8333, 0.0, 0.2606], ["H", 0.6667, 0.1667, 0.2606], ["H", 0.8333, 0.5, 0.2606], ["H", 0.0, 0.8333, 0.2606], ["H", 0.0, 0.3333, 0.2606], ["O", 0.8667, 0.6699, 0.8092], ["O", 0.2845, 0.1639, 0.8005], ["O", 0.0119, 0.5166, 0.9626], ["Ga", 0.0785, 0.797, 0.8821], ["N", 0.6488, 0.704, 0.8563], ["O", 0.3632, 0.8611, 0.7527], ["O", 0.7949, 0.9603, 0.694], ["O", 0.4911, 0.8503, 0.6919], ["N", 0.8677, 0.2002, 0.8067], ["Ga", 0.0363, 0.658, 0.8244], ["N", 0.3474, 0.4844, 0.903], ["O", 0.1766, 0.3146, 0.9622], ["Ga", 0.5299, 0.233, 0.8775], ["Ga", 0.1793, 0.523, 0.6625], ["Sc", 0.6492, 0.9975, 0.9376], ["O", 0.6817, 0.846, 0.6429], ["O", 0.0462, 0.4309, 0.8603], ["N", 0.1736, 0.3497, 0.6456], ["Ga", 0.3927, 0.995, 0.8246], ["Ga", 0.151, 0.3545, 0.8858], ["O", 0.1699, 0.1839, 0.6901], ["Ga", 0.6988, 0.0995, 0.836], ["N", 0.2019, 0.8416, 0.8085], ["O", 0.8239, 0.6704, 0.9635], ["O", 0.5251, 0.3646, 0.6961], ["O", 0.4411, 0.1976, 0.7492], ["O", 0.1755, 0.9947, 0.7524], ["Ga", 0.6616, 0.0031, 0.6686], ["Ga", 0.7409, 0.2275, 0.7811], ["Ga", 0.5136, 0.1712, 0.6697], ["O", 0.3608, 0.1057, 0.8539], ["N", 0.8321, 0.1664, 0.9604], ["N", 0.8523, 0.8554, 0.7519], ["O", 0.4441, 0.551, 0.8031], ["Ga", 0.3522, 0.0148, 0.7317], ["Ga", 0.8757, 0.3491, 0.9418], ["N", 0.8438, 0.1678, 0.6466], ["Ga", 0.5142, 0.5325, 0.88], ["O", 0.5016, 0.0107, 0.9645], ["O", 0.0146, 0.8504, 0.6897], ["Ga", 0.1353, 0.9675, 0.7956], ["O", 0.5287, 0.0948, 0.9084], ["O", 0.9854, 0.8918, 0.8638], ["Ga", 0.4186, 0.8987, 0.8907], ["O", 0.8664, 0.5206, 0.6939], ["Ga", 0.3301, 0.358, 0.6709], ["Ga", 0.2689, 0.2105, 0.7605], ["O", 0.5014, 0.322, 0.9139], ["Ga", 0.0118, 0.671, 0.6686], ["N", 0.3276, 0.6747, 0.9608], ["Ga", 0.7042, 0.8018, 0.7209], ["O", 0.4969, 0.492, 0.6456], ["O", 0.0875, 0.5427, 0.8033], ["Ga", 0.9021, 0.0503, 0.7744], ["Ga", 0.3261, 0.323, 0.9323], ["O", 0.2901, 0.4922, 0.695], ["Ga", 0.6989, 0.8654, 0.8839], ["O", 0.4933, 0.9446, 0.8517], ["Ga", 0.0428, 0.3561, 0.8226], ["Ga", 0.1669, 0.6965, 0.7713], ["N", 0.6738, 0.1745, 0.691], ["Ga", 0.3461, 0.86, 0.6673], ["O", 0.6706, 0.6565, 0.9142], ["O", 0.9763, 0.9847, 0.807], ["O", 0.1633, 0.8385, 0.6431], ["Ga", 0.8312, 0.8405, 0.6663], ["O", 0.6105, 0.8838, 0.8032], ["O", 0.7093, 0.2634, 0.8606], ["Ga", 0.0093, 0.8533, 0.7307], ["Ga", 0.9532, 0.507, 0.7294], ["O", 0.1696, 0.1962, 0.9083], ["Ga", 0.5599, 0.7169, 0.8213], ["O", 0.8012, 0.0224, 0.8576], ["O", 0.4978, 0.4939, 0.9618], ["N", 0.5026, 0.0073, 0.6442], ["O", 0.8324, 0.9579, 0.9158], ["Sc", 0.4672, 0.65, 0.9342], ["Ga", 0.9865, 0.059, 0.8459], ["N", 0.143, 0.2578, 0.8462], ["O", 0.6569, 0.8281, 0.9641], ["Ga", 0.6061, 0.357, 0.7332], ["O", 0.0025, 0.9961, 0.6443], ["Ga", 0.8256, 0.7076, 0.8475], ["N", 0.529, 0.7242, 0.7431], ["N", 0.7743, 0.3444, 0.7474], ["N", 0.2225, 0.7967, 0.9031], ["O", 0.3313, 0.6819, 0.6421], ["O", 0.9897, 0.3111, 0.9121], ["Ga", 0.8249, 0.6718, 0.7693], ["Ga", 0.8239, 0.3338, 0.6647], ["Ga", 0.6643, 0.5076, 0.6698], ["O", 0.3435, 0.1774, 0.9619], ["O", 0.0781, 0.1973, 0.7586], ["N", 0.9836, 0.3068, 0.7059], ["O", 0.7293, 0.0595, 0.755], ["Ga", 0.5049, 0.1781, 0.9438], ["O", 0.8421, 0.6773, 0.6438], ["Ga", 0.3172, 0.2502, 0.8384], ["O", 0.9768, 0.9797, 0.964], ["Ga", 0.0119, 0.2065, 0.6709], ["Sc", 0.0044, 0.1529, 0.9352], ["N", 0.3353, 0.0162, 0.691], ["Ga", 0.7928, 0.1982, 0.7217], ["Ga", 0.1978, 0.7172, 0.9423], ["O", 0.4974, 0.3817, 0.8561], ["O", 0.3312, 0.1744, 0.6442], ["N", 0.9382, 0.6242, 0.8619], ["Ga", 0.8827, 0.4261, 0.8752], ["O", 0.1537, 0.8318, 0.9647], ["N", 0.0009, 0.5049, 0.6457], ["Ga", 0.5518, 0.8852, 0.7647], ["O", 0.154, 0.5487, 0.7436], ["O", 0.6413, 0.5195, 0.7579], ["Ga", 0.4849, 0.5534, 0.7635], ["O", 0.5731, 0.1172, 0.8051], ["Ga", 0.813, 0.8204, 0.9436], ["Ga", 0.1784, 0.0266, 0.6718], ["Sc", 0.3518, 0.6883, 0.7152], ["N", 0.9976, 0.6844, 0.7509], ["O", 0.3288, 0.3942, 0.7468], ["N", 0.6761, 0.33, 0.9624], ["N", 0.5381, 0.8338, 0.9066], ["O", 0.7107, 0.6794, 0.6915], ["N", 0.6644, 0.3487, 0.6462], ["Ga", 0.1476, 0.3635, 0.7302], ["O", 0.8232, 0.4424, 0.9124], ["Sc", 0.6887, 0.4928, 0.9351], ["O", 0.1858, 0.6883, 0.6883]]}, "structure_after_r2scan": {"lattice_angstrom": [[9.228, 5.328, 0.0], [-9.228, 5.328, 0.0], [0.0, 0.0, 45.174]], "sites_fractional": [["Si", 0.0004, 0.4994, 0.6068], ["Si", 0.1675, 0.8336, 0.6059], ["Si", 0.0002, 0.9988, 0.6066], ["Si", 0.1659, 0.3343, 0.6068], ["Si", 0.3356, 0.6699, 0.6057], ["Si", 0.3331, 0.1669, 0.6068], ["Si", 0.4982, 0.4971, 0.6078], ["Si", 0.6683, 0.834, 0.6064], ["Si", 0.5025, 0.0019, 0.6069], ["Si", 0.6662, 0.334, 0.6078], ["Si", 0.8354, 0.666, 0.606], ["Si", 0.8365, 0.1656, 0.608], ["C", 0.1669, 0.6672, 0.5924], ["C", 0.3337, 0.0009, 0.593], ["C", 0.1663, 0.1664, 0.5934], ["C", 0.3348, 0.5008, 0.5933], ["C", 0.5025, 0.8348, 0.5926], ["C", 0.4993, 0.3327, 0.5932], ["C", 0.6662, 0.6644, 0.5939], ["C", 0.8351, 0.9996, 0.5927], ["C", 0.6698, 0.1686, 0.5935], ["C", 0.8336, 0.4997, 0.593], ["C", 0.0006, 0.8333, 0.5927], ["C", 0.0001, 0.3331, 0.5928], ["Si", 0.1663, 0.6666, 0.5508], ["Si", 0.3335, 0.0003, 0.5511], ["Si", 0.1663, 0.1664, 0.5512], ["Si", 0.3338, 0.5, 0.5512], ["Si", 0.5006, 0.8338, 0.5509], ["Si", 0.4998, 0.333, 0.5512], ["Si", 0.666, 0.6657, 0.5513], ["Si", 0.8338, 0.0004, 0.551], ["Si", 0.6676, 0.1673, 0.5515], ["Si", 0.8332, 0.4995, 0.5511], ["Si", 0.0, 0.8333, 0.5508], ["Si", 0.9996, 0.3331, 0.5512], ["C", 0.1667, 0.5, 0.5371], ["C", 0.3333, 0.8333, 0.5371], ["C", 0.1667, 1.0, 0.5371], ["C", 0.3333, 0.3333, 0.5371], ["C", 0.5, 0.6667, 0.5371], ["C", 0.5, 0.1667, 0.5371], ["C", 0.6667, 0.5, 0.5371], ["C", 0.8333, 0.8333, 0.5371], ["C", 0.6667, 1.0, 0.5371], ["C", 0.8333, 0.3333, 0.5371], ["C", 0.0, 0.6667, 0.5371], ["C", 0.0, 0.1667, 0.5371], ["Si", 0.1667, 0.5, 0.4952], ["Si", 0.3333, 0.8333, 0.4952], ["Si", 0.1667, 1.0, 0.4952], ["Si", 0.3333, 0.3333, 0.4952], ["Si", 0.5, 0.6667, 0.4952], ["Si", 0.5, 0.1667, 0.4952], ["Si", 0.6667, 0.5, 0.4952], ["Si", 0.8333, 0.8333, 0.4952], ["Si", 0.6667, 1.0, 0.4952], ["Si", 0.8333, 0.3333, 0.4952], ["Si", 0.0, 0.6667, 0.4952], ["Si", 0.0, 0.1667, 0.4952], ["C", 0.1667, 0.6667, 0.4812], ["C", 0.3333, 0.0, 0.4812], ["C", 0.1667, 0.1667, 0.4812], ["C", 0.3333, 0.5, 0.4812], ["C", 0.5, 0.8333, 0.4812], ["C", 0.5, 0.3333, 0.4812], ["C", 0.6667, 0.6667, 0.4812], ["C", 0.8333, 0.0, 0.4812], ["C", 0.6667, 0.1667, 0.4812], ["C", 0.8333, 0.5, 0.4812], ["C", 0.0, 0.8333, 0.4812], ["C", 0.0, 0.3333, 0.4812], ["Si", 0.1667, 0.6667, 0.4394], ["Si", 0.3333, 0.0, 0.4394], ["Si", 0.1667, 0.1667, 0.4394], ["Si", 0.3333, 0.5, 0.4394], ["Si", 0.5, 0.8333, 0.4394], ["Si", 0.5, 0.3333, 0.4394], ["Si", 0.6667, 0.6667, 0.4394], ["Si", 0.8333, 0.0, 0.4394], ["Si", 0.6667, 0.1667, 0.4394], ["Si", 0.8333, 0.5, 0.4394], ["Si", 0.0, 0.8333, 0.4394], ["Si", 0.0, 0.3333, 0.4394], ["C", 1.0, 0.5, 0.4256], ["C", 0.1667, 0.8333, 0.4256], ["C", 0.0, 0.0, 0.4256], ["C", 0.1667, 0.3333, 0.4256], ["C", 0.3333, 0.6667, 0.4256], ["C", 0.3333, 0.1667, 0.4256], ["C", 0.5, 0.5, 0.4256], ["C", 0.6667, 0.8333, 0.4256], ["C", 0.5, 1.0, 0.4256], ["C", 0.6667, 0.3333, 0.4256], ["C", 0.8333, 0.6667, 0.4256], ["C", 0.8333, 0.1667, 0.4256], ["Si", 1.0, 0.5, 0.3837], ["Si", 0.1667, 0.8333, 0.3837], ["Si", 0.0, 0.0, 0.3837], ["Si", 0.1667, 0.3333, 0.3837], ["Si", 0.3333, 0.6667, 0.3837], ["Si", 0.3333, 0.1667, 0.3837], ["Si", 0.5, 0.5, 0.3837], ["Si", 0.6667, 0.8333, 0.3837], ["Si", 0.5, 1.0, 0.3837], ["Si", 0.6667, 0.3333, 0.3837], ["Si", 0.8333, 0.6667, 0.3837], ["Si", 0.8333, 0.1667, 0.3837], ["C", 0.1667, 0.6667, 0.3697], ["C", 0.3333, 0.0, 0.3697], ["C", 0.1667, 0.1667, 0.3697], ["C", 0.3333, 0.5, 0.3697], ["C", 0.5, 0.8333, 0.3697], ["C", 0.5, 0.3333, 0.3697], ["C", 0.6667, 0.6667, 0.3697], ["C", 0.8333, 0.0, 0.3697], ["C", 0.6667, 0.1667, 0.3697], ["C", 0.8333, 0.5, 0.3697], ["C", 0.0, 0.8333, 0.3697], ["C", 0.0, 0.3333, 0.3697], ["H", 0.1667, 0.6667, 0.346], ["H", 0.3333, 0.0, 0.346], ["H", 0.1667, 0.1667, 0.346], ["H", 0.3333, 0.5, 0.346], ["H", 0.5, 0.8333, 0.346], ["H", 0.5, 0.3333, 0.346], ["H", 0.6667, 0.6667, 0.346], ["H", 0.8333, 0.0, 0.346], ["H", 0.6667, 0.1667, 0.346], ["H", 0.8333, 0.5, 0.346], ["H", 0.0, 0.8333, 0.346], ["H", 0.0, 0.3333, 0.346], ["Si", 0.0039, 0.504, 0.9996], ["Si", 0.1633, 0.8329, 0.0002], ["Si", 0.9961, 0.9959, 0.0006], ["Si", 0.1679, 0.3313, 0.9983], ["Si", 0.3298, 0.6673, 0.9983], ["Si", 0.3325, 0.1669, 0.9994], ["Si", 0.4974, 0.4968, 0.9991], ["Si", 0.6629, 0.832, 0.0015], ["Si", 0.4988, 0.0007, 0.0014], ["Si", 0.6682, 0.3313, 0.0001], ["Si", 0.8328, 0.6666, 0.0007], ["Si", 0.832, 0.1662, 0.9988], ["C", 0.1666, 0.6681, 0.0141], ["C", 0.3315, 0.0006, 0.0136], ["C", 0.165, 0.1642, 0.0131], ["C", 0.3325, 0.4997, 0.0126], ["C", 0.4975, 0.8326, 0.0139], ["C", 0.4996, 0.3326, 0.0135], ["C", 0.6642, 0.6647, 0.0135], ["C", 0.8311, 0.9992, 0.0139], ["C", 0.6669, 0.1656, 0.0146], ["C", 0.8345, 0.5007, 0.0134], ["C", 0.9976, 0.8321, 0.0144], ["C", 0.0012, 0.3338, 0.0125], ["Si", 0.1667, 0.6666, 0.0556], ["Si", 0.3329, 0.0004, 0.0556], ["Si", 0.1665, 0.1662, 0.0554], ["Si", 0.3329, 0.4998, 0.055], ["Si", 0.4993, 0.833, 0.0558], ["Si", 0.4997, 0.3331, 0.0554], ["Si", 0.6658, 0.6659, 0.0557], ["Si", 0.8328, 0.0003, 0.0557], ["Si", 0.667, 0.1665, 0.0559], ["Si", 0.8337, 0.5002, 0.0555], ["Si", 0.9995, 0.8329, 0.056], ["Si", 0.0004, 0.3334, 0.055], ["C", 0.1667, 0.5, 0.0696], ["C", 0.3333, 0.8333, 0.0696], ["C", 0.1667, 1.0, 0.0696], ["C", 0.3333, 0.3333, 0.0696], ["C", 0.5, 0.6667, 0.0696], ["C", 0.5, 0.1667, 0.0696], ["C", 0.6667, 0.5, 0.0696], ["C", 0.8333, 0.8333, 0.0696], ["C", 0.6667, 1.0, 0.0696], ["C", 0.8333, 0.3333, 0.0696], ["C", 0.0, 0.6667, 0.0696], ["C", 0.0, 0.1667, 0.0696], ["Si", 0.1667, 0.5, 0.1115], ["Si", 0.3333, 0.8333, 0.1115], ["Si", 0.1667, 1.0, 0.1115], ["Si", 0.3333, 0.3333, 0.1115], ["Si", 0.5, 0.6667, 0.1115], ["Si", 0.5, 0.1667, 0.1115], ["Si", 0.6667, 0.5, 0.1115], ["Si", 0.8333, 0.8333, 0.1115], ["Si", 0.6667, 1.0, 0.1115], ["Si", 0.8333, 0.3333, 0.1115], ["Si", 0.0, 0.6667, 0.1115], ["Si", 0.0, 0.1667, 0.1115], ["C", 0.1667, 0.6667, 0.1254], ["C", 0.3333, 0.0, 0.1254], ["C", 0.1667, 0.1667, 0.1254], ["C", 0.3333, 0.5, 0.1254], ["C", 0.5, 0.8333, 0.1254], ["C", 0.5, 0.3333, 0.1254], ["C", 0.6667, 0.6667, 0.1254], ["C", 0.8333, 0.0, 0.1254], ["C", 0.6667, 0.1667, 0.1254], ["C", 0.8333, 0.5, 0.1254], ["C", 0.0, 0.8333, 0.1254], ["C", 0.0, 0.3333, 0.1254], ["Si", 0.1667, 0.6667, 0.1672], ["Si", 0.3333, 0.0, 0.1672], ["Si", 0.1667, 0.1667, 0.1672], ["Si", 0.3333, 0.5, 0.1672], ["Si", 0.5, 0.8333, 0.1672], ["Si", 0.5, 0.3333, 0.1672], ["Si", 0.6667, 0.6667, 0.1672], ["Si", 0.8333, 0.0, 0.1672], ["Si", 0.6667, 0.1667, 0.1672], ["Si", 0.8333, 0.5, 0.1672], ["Si", 0.0, 0.8333, 0.1672], ["Si", 0.0, 0.3333, 0.1672], ["C", 1.0, 0.5, 0.181], ["C", 0.1667, 0.8333, 0.181], ["C", 0.0, 0.0, 0.181], ["C", 0.1667, 0.3333, 0.181], ["C", 0.3333, 0.6667, 0.181], ["C", 0.3333, 0.1667, 0.181], ["C", 0.5, 0.5, 0.181], ["C", 0.6667, 0.8333, 0.181], ["C", 0.5, 1.0, 0.181], ["C", 0.6667, 0.3333, 0.181], ["C", 0.8333, 0.6667, 0.181], ["C", 0.8333, 0.1667, 0.181], ["Si", 1.0, 0.5, 0.2229], ["Si", 0.1667, 0.8333, 0.2229], ["Si", 0.0, 0.0, 0.2229], ["Si", 0.1667, 0.3333, 0.2229], ["Si", 0.3333, 0.6667, 0.2229], ["Si", 0.3333, 0.1667, 0.2229], ["Si", 0.5, 0.5, 0.2229], ["Si", 0.6667, 0.8333, 0.2229], ["Si", 0.5, 1.0, 0.2229], ["Si", 0.6667, 0.3333, 0.2229], ["Si", 0.8333, 0.6667, 0.2229], ["Si", 0.8333, 0.1667, 0.2229], ["C", 0.1667, 0.6667, 0.2369], ["C", 0.3333, 0.0, 0.2369], ["C", 0.1667, 0.1667, 0.2369], ["C", 0.3333, 0.5, 0.2369], ["C", 0.5, 0.8333, 0.2369], ["C", 0.5, 0.3333, 0.2369], ["C", 0.6667, 0.6667, 0.2369], ["C", 0.8333, 0.0, 0.2369], ["C", 0.6667, 0.1667, 0.2369], ["C", 0.8333, 0.5, 0.2369], ["C", 0.0, 0.8333, 0.2369], ["C", 0.0, 0.3333, 0.2369], ["H", 0.1667, 0.6667, 0.2606], ["H", 0.3333, 0.0, 0.2606], ["H", 0.1667, 0.1667, 0.2606], ["H", 0.3333, 0.5, 0.2606], ["H", 0.5, 0.8333, 0.2606], ["H", 0.5, 0.3333, 0.2606], ["H", 0.6667, 0.6667, 0.2606], ["H", 0.8333, 0.0, 0.2606], ["H", 0.6667, 0.1667, 0.2606], ["H", 0.8333, 0.5, 0.2606], ["H", 0.0, 0.8333, 0.2606], ["H", 0.0, 0.3333, 0.2606], ["O", 0.8778, 0.668, 0.8086], ["O", 0.2847, 0.1591, 0.8003], ["O", 0.0127, 0.5141, 0.9628], ["Ga", 0.0834, 0.8021, 0.8817], ["N", 0.6541, 0.6998, 0.856], ["O", 0.3663, 0.8475, 0.7519], ["O", 0.7963, 0.9484, 0.6939], ["O", 0.4914, 0.8397, 0.6915], ["N", 0.8698, 0.2219, 0.812], ["Ga", 0.0496, 0.6605, 0.8253], ["N", 0.3491, 0.483, 0.9031], ["O", 0.1748, 0.3142, 0.962], ["Ga", 0.5297, 0.2335, 0.8783], ["Ga", 0.1787, 0.5164, 0.6619], ["Sc", 0.6484, 0.9967, 0.938], ["O", 0.6805, 0.8404, 0.6426], ["O", 0.0642, 0.4462, 0.8619], ["N", 0.1686, 0.3423, 0.6449], ["Ga", 0.4006, 0.9939, 0.8249], ["Ga", 0.1546, 0.3538, 0.8863], ["O", 0.1682, 0.1737, 0.6891], ["Ga", 0.7064, 0.1147, 0.8392], ["N", 0.2103, 0.8416, 0.8091], ["O", 0.8237, 0.6706, 0.9634], ["O", 0.5309, 0.3489, 0.6962], ["O", 0.445, 0.1846, 0.7489], ["O", 0.1773, 0.9807, 0.7524], ["Ga", 0.6612, 0.9952, 0.6683], ["Ga", 0.7518, 0.2276, 0.7831], ["Ga", 0.5155, 0.1643, 0.6707], ["O", 0.3638, 0.1057, 0.8538], ["N", 0.8324, 0.1645, 0.9603], ["N", 0.8561, 0.8318, 0.7493], ["O", 0.4548, 0.5305, 0.8025], ["Ga", 0.3541, 0.0022, 0.7316], ["Ga", 0.8735, 0.3478, 0.9425], ["N", 0.8416, 0.1621, 0.6465], ["Ga", 0.5203, 0.5314, 0.8813], ["O", 0.5017, 0.009, 0.9646], ["O", 0.015, 0.8369, 0.689], ["Ga", 0.1385, 0.9616, 0.7961], ["O", 0.5274, 0.0939, 0.9092], ["O", 0.9913, 0.8938, 0.8614], ["Ga", 0.4217, 0.8995, 0.8914], ["O", 0.8703, 0.5085, 0.6941], ["Ga", 0.3224, 0.3443, 0.6682], ["Ga", 0.2743, 0.1994, 0.76], ["O", 0.5025, 0.3221, 0.9144], ["Ga", 0.0113, 0.6621, 0.6683], ["N", 0.3292, 0.6752, 0.9605], ["Ga", 0.7049, 0.7853, 0.7197], ["O", 0.4941, 0.4833, 0.6452], ["O", 0.1062, 0.5481, 0.8043], ["Ga", 0.9102, 0.0181, 0.7671], ["Ga", 0.3264, 0.3231, 0.933], ["O", 0.2918, 0.4801, 0.6943], ["Ga", 0.7016, 0.8632, 0.8833], ["O", 0.5026, 0.9544, 0.8534], ["Ga", 0.0521, 0.3626, 0.8248], ["Ga", 0.1741, 0.6848, 0.7709], ["N", 0.6743, 0.1631, 0.692], ["Ga", 0.3469, 0.8519, 0.6671], ["O", 0.6669, 0.649, 0.9138], ["O", 0.9763, 0.9817, 0.8044], ["O", 0.1648, 0.8352, 0.643], ["Ga", 0.8291, 0.8301, 0.6651], ["O", 0.5851, 0.8579, 0.8036], ["O", 0.7136, 0.2705, 0.8634], ["Ga", 0.018, 0.8341, 0.7297], ["Ga", 0.9606, 0.4901, 0.7286], ["O", 0.1703, 0.1967, 0.9085], ["Ga", 0.5599, 0.6985, 0.8209], ["O", 0.8025, 0.0197, 0.8571], ["O", 0.4971, 0.4931, 0.9619], ["N", 0.5029, 0.0021, 0.6445], ["O", 0.836, 0.9527, 0.9153], ["Sc", 0.4668, 0.6491, 0.9343], ["Ga", 0.9849, 0.0593, 0.8436], ["N", 0.1452, 0.257, 0.8458], ["O", 0.6576, 0.8279, 0.9639], ["Ga", 0.6135, 0.3411, 0.7327], ["O", 0.0003, 0.9906, 0.6441], ["Ga", 0.8313, 0.7045, 0.8469], ["N", 0.5333, 0.7111, 0.7426], ["N", 0.7803, 0.3297, 0.7475], ["N", 0.2251, 0.7979, 0.9031], ["O", 0.3307, 0.6757, 0.6419], ["O", 0.9821, 0.3052, 0.9109], ["Ga", 0.8317, 0.6536, 0.7688], ["Ga", 0.8245, 0.3279, 0.665], ["Ga", 0.6581, 0.4946, 0.669], ["O", 0.343, 0.1765, 0.962], ["O", 0.0813, 0.1799, 0.7555], ["N", 0.9856, 0.2974, 0.7056], ["O", 0.7439, 0.0441, 0.7562], ["Ga", 0.5039, 0.1765, 0.9445], ["O", 0.8422, 0.671, 0.6433], ["Ga", 0.3199, 0.2493, 0.8383], ["O", 0.9782, 0.9816, 0.9641], ["Ga", 0.0094, 0.1958, 0.6699], ["Sc", 0.0037, 0.1514, 0.9352], ["N", 0.3342, 0.0058, 0.691], ["Ga", 0.7964, 0.1837, 0.7223], ["Ga", 0.1983, 0.717, 0.9425], ["O", 0.4978, 0.3801, 0.8567], ["O", 0.329, 0.1698, 0.6441], ["N", 0.9463, 0.6258, 0.8621], ["Ga", 0.8943, 0.4291, 0.8773], ["O", 0.1522, 0.8299, 0.9645], ["N", 0.001, 0.4996, 0.6454], ["Ga", 0.5549, 0.8711, 0.7646], ["O", 0.1611, 0.5352, 0.7432], ["O", 0.6487, 0.5064, 0.7567], ["Ga", 0.4922, 0.5399, 0.7626], ["O", 0.5794, 0.1145, 0.8056], ["Ga", 0.8164, 0.8225, 0.9444], ["Ga", 0.1782, 0.0154, 0.6711], ["Sc", 0.3547, 0.6762, 0.7147], ["N", 0.0047, 0.6682, 0.7504], ["O", 0.3338, 0.3823, 0.7463], ["N", 0.6764, 0.3271, 0.9624], ["N", 0.5427, 0.8341, 0.9064], ["O", 0.7078, 0.6662, 0.69], ["N", 0.6649, 0.3406, 0.6462], ["Ga", 0.1551, 0.3519, 0.7283], ["O", 0.8318, 0.4524, 0.9135], ["Sc", 0.6895, 0.4924, 0.9358], ["O", 0.1868, 0.6787, 0.6883]]}, "definitions": "The barrier for holes is the channel's valence edge less the insulator's, and that for electrons is the insulator's conduction edge less the channel's. By our own rule, the glass's valence edge passes over one filled level for every 20 anions, which in oxides usually puts it 0.2 to 0.7 eV under the highest, and with nitrogen can put it further. Its conduction edge passes over up to as many empty levels that are spread over fewer than ten atoms.", "run_times": ["r²SCAN and HSE06 on the channel's crystal (8 atoms): 8 s on 16 vCPUs (Intel Xeon).", "melt, quench and vibrations of the glass with PET-MAD, 6 runs (129 atoms): 952 to 2,418 s each on 4 vCPUs (AMD EPYC, Intel Xeon).", "r²SCAN relaxation of the glass in the DFT code, 6 runs (129 atoms): 241 to 746 s each on 16 vCPUs (AMD EPYC, Intel Xeon).", "levels of the glass in the DFT code, once with HSE06 and twice with dielectric-dependent PBE0, 6 runs (129 atoms): 669 to 1,073 s each on 16 vCPUs (AMD EPYC, Intel Xeon).", "melt and quench of the insulator on the channel with PET-MAD, 10 runs (296 atoms): 931 to 2,031 s each on 16 vCPUs (AMD EPYC, Intel Xeon).", "r²SCAN relaxation of the stack in the DFT code, 10 runs (392 atoms): 174 to 614 s each on 16 vCPUs (AMD EPYC, Intel Xeon)."]}